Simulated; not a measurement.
{"formula": "YCuSe2", "space_group": "Pnma", "property": "electric field gradients and quadrupole couplings", "method": {"name": "r²SCAN", "program": "dft", "known_error": "In our tests on 74 crystals, 83 quadrupole couplings of various elements lay typically 10% from the measured ones, and within 25% four times in five, though small ones can be far off."}, "notes": ["The gradients are for atoms at rest. Vzz is the tensor's principal value of largest size. A coupling is the size of eQVzz/h, for the isotope's tabulated quadrupole moment Q (Stone, IAEA, INDC(NDS)-0833, 2021). A site's number counts its element's sites in the structure's order.", "The remaining notes are on the crystal's structure and ground state.", "r²SCAN puts Cu's and Ag's filled d levels too high, so such a compound's gap is typically 0.6 to 1.1 eV too narrow, and can close."], "caution": "The crystal's structure or ground state is in some doubt; see the notes after the results.", "values": {"sites": {"Y": {"Vzz_1e21_V_per_m2": -0.7, "asymmetry": 0.6}, "Cu": {"Vzz_1e21_V_per_m2": -2.56, "asymmetry": 0.05, "Vzz_axis": "towards a neighbouring Se", "isotope": "63Cu", "quadrupole_coupling_size_MHz": 13.6, "highest_NQR_line_MHz": 6.82}, "Se1": {"Vzz_1e21_V_per_m2": 10.4, "asymmetry": 0.26}, "Se2": {"Vzz_1e21_V_per_m2": -10.2, "asymmetry": 0.23}}}, "structure": {"cell": {"a": 14.009, "b": 4.103, "c": 6.534}, "sites": [["Y", "4c", 0.1318, 0.25, 0.0083], ["Cu", "4c", 0.4569, 0.25, 0.872], ["Se", "4c", 0.295, 0.25, 0.7476], ["Se", "4c", 0.4573, 0.25, 0.2513]], "relaxed_in": "r²SCAN", "starting_structure": "a calculated one from the Alexandria database"}, "ground_state": {"method": "r²SCAN", "program": "dft", "energy_above_hull_meV_per_atom": 13, "magnetic_order": "none"}, "notes_on_the_results": {"notes": ["Among the atoms of Cu, Vzz lies along 2 different directions.", "By Löwdin's projections, Cu's d orbitals hold 9.82 electrons, and dxy + dx²−y² − (dxz + dyz)/2 − dz² is 0.00, with z along the axis of Vzz. These counts move charge from anions to cations, so they compare only between sites with like neighbours, and to about 0.03 electron. A positive imbalance makes Vzz more positive, but uneven p orbitals, which aren't counted, often outweigh it.", "The remaining notes are on the crystal's structure and ground state.", "Another structure of this formula, one built by analogy with a form of CuScSe₂, in space group C2/m, lies 10 meV per atom below the crystal."]}, "run_times": {"this_property": ["r²SCAN single point with electric field gradients (16 atoms, 112 k-points): 31 s on 4 vCPUs (Intel Xeon).", "r²SCAN single point (16 atoms, 112 k-points): 1.7 min on 4 vCPUs (Intel Xeon).", "Together these used 8.7 vCPU-minutes."]}}